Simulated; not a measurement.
{"formula": "Ca2Au3In", "space_group": "Fmmm", "property": "relaxed structure and formation energy", "method": {"name": "r²SCAN", "program": "dft", "known_error": "On alloys and other crystals with few anions or none in our tests, it missed measured formation enthalpies by 0.05 eV per atom and volumes by 1.5% on average. Its competing phases and elements may have used any of our builds. Put on one zero, their energies agreed within 0.13 meV per atom in nine of ten, but about one magnetic run in fifty ended in another state."}, "notes": ["A learned potential took the relaxation's first steps, and DFT finished it. No distortion of lower symmetry was looked for, except any that an order of spins or orbitals brings, so the crystal may be unstable against one.", "The values with spin–orbit coupling rest on a further run, with no atom moved. All the others leave it out.", "The hull is built from a list of measured and predicted phases of these elements, in the same method. Most of those were relaxed by a learned potential and then loosely by DFT, which in a few left the potential's cell as it was.", "In our tests the cohesive energies of 22 transition metals missed by 0.4 eV per atom on average, and a compound carries its elements' errors in proportion.", "The states at the Fermi level are averaged over about 0.1 eV.", "A label such as Ca1 counts that element's sites, in the structure's order.", "The formation energy is relative to fcc Ca, fcc Au and tetragonal In.", "Our list of phases has no other structure of this formula, so none was compared."], "structure": {"cell": {"a": 7.123, "b": 9.549, "c": 16.374}, "sites": [["Ca", "8f", 0.25, 0.25, 0.25], ["Ca", "8g", 0.2409, 0, 0], ["Au", "8i", 0, 0, 0.1673], ["Au", "16m", 0, 0.2471, 0.4156], ["In", "8i", 0, 0, 0.3334]], "relaxed_in": "r²SCAN", "before_relaxation": {"source": "a calculated one from the Alexandria database", "space_group": "Fmmm", "cell": {"a": 7.098, "b": 9.665, "c": 16.575}, "sites": [["Ca", "8f", 0.25, 0.25, 0.25], ["Ca", "8g", 0.2416, 0, 0], ["Au", "8i", 0, 0, 0.1673], ["Au", "16m", 0, 0.247, 0.4156], ["In", "8i", 0, 0, 0.3335]]}}, "values": {"formation_energy_eV_per_atom": -0.707, "energy_above_hull_meV_per_atom": 57, "cohesive_energy_eV_per_atom": 3.51, "band_gap_eV": 0.0, "states_at_fermi_level_per_eV_per_atom": 0.46, "unenhanced_sommerfeld_coefficient_mJ_per_K2_per_mol_of_atoms": 1.08, "density_g_per_cm3": 9.37, "volume_Å3_per_atom": 23.2, "magnetic_order": "none", "formation_energy_with_spin_orbit_eV_per_atom": -0.715, "band_gap_with_spin_orbit_eV": 0.0, "states_at_fermi_level_with_spin_orbit_per_eV_per_atom": 0.45, "dimensions_of_bonding": 3, "is_polar": false, "nearest_neighbours_Å": {"Au–In": 2.72, "Ca–Au": 3.23}, "neighbours": {"Ca1": "8 Au (4 at 3.24 and 4 at 3.27 Å), 4 In at 3.28 Å and 2 Ca at 3.56 Å", "Ca2": "10 Au (2 at 3.23, 4 at 3.27 and 4 at 3.30 Å), 2 In at 3.29 Å and 2 Ca at 3.43 and 3.69 Å", "Au1": "1 In at 2.72 Å, 2 Au at 2.77 Å and 6 Ca (2 at 3.23 and 4 at 3.27 Å)", "Au2": "1 In at 2.72 Å, 2 Au at 2.76 and 2.77 Å and 6 Ca (2 at 3.24, 2 at 3.27 and 2 at 3.30 Å)", "In": "3 Au at 2.72 Å and 6 Ca (4 at 3.28 and 2 at 3.29 Å)"}, "lowest_mixture_of_other_formulas": [{"formula": "CaAu2", "space_group": "Imma", "share_of_atoms": 0.5, "formation_energy_eV_per_atom": -0.763, "structure_is_from": "the Materials Project"}, {"formula": "CaAuIn", "space_group": "Pnma", "share_of_atoms": 0.5, "formation_energy_eV_per_atom": -0.765, "structure_is_from": "the Materials Project"}], "energy_above_that_mixture_meV_per_atom": 57}, "notes_on_the_results": {"notes": ["No lower state came from starting with parallel or opposed spins."]}, "run_times": {"relaxation_and_ground_state": ["The learned potential PET-MAD, first guess at the structure, which DFT may not use (12 atoms): 13 s on 4 vCPUs (Intel Xeon).", "r²SCAN single point, 8 runs (12 atoms): from 19 s (128 k-points, light settings) to 41 s (135 k-points, spin-polarised, light settings) on 4 vCPUs (Intel Xeon), summing to 3.9 min.", "r²SCAN single point, 5 runs: from 13 s (12 atoms, 135 k-points, spin-polarised, light settings) to 61 s (24 atoms, 72 k-points, spin-polarised, light settings) on 16 vCPUs (Intel Xeon), summing to 2.6 min.", "r²SCAN relaxation, 2 runs (12 atoms): 11 s (320 k-points, 5 steps) and 19 s (189 k-points, 6 steps) on 16 vCPUs.", "r²SCAN single point with band energies (12 atoms, 189 k-points, bands at 137 k-points): 36 s on 16 vCPUs (Intel Xeon).", "r²SCAN single point with density of states (12 atoms, 63 k-points, 504-point k-mesh for the density of states): 19 s on 16 vCPUs (Intel Xeon).", "r²SCAN+SOC single point with density of states (12 atoms, 63 k-points, 504-point k-mesh for the density of states): 89 s on 16 vCPUs (Intel Xeon).", "Together these used 1.8 vCPU-hours."]}}